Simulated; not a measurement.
{"formula": "NaMnO2", "space_group": "C2/m", "property": "electric field gradients and quadrupole couplings", "method": {"name": "r²SCAN+U (U = 1.7 eV on Mn)", "program": "dft", "known_error": "In our tests on 74 crystals, none a known magnet or with a U, 83 quadrupole couplings lay typically 10% from the measured ones, but small ones can be far off, and in four salts with nearly degenerate d orbitals Fe's Mössbauer splittings were mostly 1.6 to 3 times too large."}, "notes": ["The gradients are for atoms at rest. Vzz is the tensor's principal value of largest size. A coupling is the size of eQVzz/h, for the isotope's tabulated quadrupole moment Q (Stone, IAEA, INDC(NDS)-0833, 2021).", "The gradients are those of the magnetic state, whose order, uneven filling of the orbitals or slight distortion can give a site a gradient or an asymmetry that the structure's symmetry forbids. Where it makes a site's atoms differ, the largest is given. An NQR line leaves out the hyperfine field of that order, which would split it.", "The remaining notes are on the crystal's structure and ground state.", "In our tests on oxides, the gap in r²SCAN with a U missed measured ones by 0.5 eV on average, and was about as often too wide as too narrow.", "r²SCAN+U can choose the wrong magnetic order, or give one to a crystal that really has none."], "caution": "The crystal's structure or ground state is in some doubt; see the notes after the results.", "structure": {"cell": {"a": 5.675, "b": 2.867, "c": 5.774, "beta": 113.26}, "sites": [["Na", "2a", 0, 0, 0], ["Mn", "2d", 0, 0.5, 0.5], ["O", "4i", 0.2059, 0, 0.7061]], "relaxed_in": "r²SCAN+U (U = 1.7 eV on Mn)", "starting_structure": "a measured one from the Crystallography Open Database"}, "values": {"sites": {"Na": {"Vzz_1e21_V_per_m2": -1.09, "asymmetry": 0.62, "Vzz_axis": "at 41° to its shortest bond (to O)", "isotope": "23Na", "quadrupole_coupling_size_MHz": 2.75, "highest_NQR_line_MHz": 1.46}, "Mn": {"Vzz_1e21_V_per_m2": -2.75, "asymmetry": 0.65, "isotope": "55Mn", "quadrupole_coupling_size_MHz": 21.9, "highest_NQR_line_MHz": 6.15}, "O": {"Vzz_1e21_V_per_m2": -2.79, "asymmetry": 0.71, "isotope": "17O", "quadrupole_coupling_size_MHz": 1.73, "highest_NQR_line_MHz": 0.48}}}, "ground_state": {"method": "r²SCAN+U", "program": "dft", "energy_above_hull_meV_per_atom": 0, "magnetic_order": "antiferromagnetic"}, "notes_on_the_results": {"notes": ["The remaining notes are on the crystal's structure and ground state.", "The electrons with a U may settle in several states, and this is the lowest that a search found in this cell."]}, "run_times": {"this_property": ["r²SCAN+U single point with electric field gradients (8 atoms, 504 k-points, spin-polarised): 11 s on 16 vCPUs (AMD EPYC)."]}}